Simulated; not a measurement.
{"formula": "Gd3Y13O24", "space_group": "C2", "property": "surface energy and band edges", "of": {"face": "(0 0 1)", "terminations": ["YO3, with 2 Y at 0.16 Å beneath it as cut", "O, with YO at 0.09 Å beneath it as cut"]}, "method": {"name": "r²SCAN on a slab, with HSE06 for the band edges that are marked so", "program": "dft", "known_error": "Magnets with a gap are untested, and on ten faces of other crystals ionisation energies were on average 0.8 eV too low in r²SCAN and 0.4 eV off in HSE06, and up to 1.7 and 1.1 too low."}, "notes": ["The slab was started in the crystal's magnetic order, and no other was tried at the face.", "The band edges are the crystal's own, and leave out the face's states in the gap, which either side may hold.", "The moments are sizes, for each element's outermost atoms, however deep those lie. Each is within a sphere whose radius is about 0.4 of its atom's shortest bond, so a change in that bond at the face changes the value by that alone.", "The cut breaks 15.0 Y–O (2.25 to 2.34 Å) bonds per nm², for the two new faces together.", "The slab's two sides differ, so its energy and stress are their means, and any pair of numbers is in the order of the terminations.", "The slab's atoms weren't shaken in DFT, so any distortion that orders the orbitals at the face may have been missed. In our tests with a U on six faces whose ions have a choice of orbitals, shaking lowered two surface energies, by 12 and 23%.", "The slab is bare and stoichiometric. A learned potential (PET-OMat, with Tb for Gd) chose its cut and starting positions, from which r²SCAN relaxed it, with its middle held. A reconstruction may have been missed.", "The remaining notes are on the crystal's structure and ground state.", "The gap in r²SCAN is typically 20 to 30% too narrow, by our tests.", "r²SCAN can choose the wrong magnetic order, or give one to a crystal that really has none."], "caution": "Some of these results are doubtful; see the notes after them.", "structure": {"cell": {"a": 15.044, "b": 10.648, "c": 10.641, "beta": 134.94}, "sites": [["Gd", "2a", 0, 0, 0], ["Gd", "4c", 0.2178, 0.5314, 0.968], ["Y", "2a", 0, 0.4981, 0], ["Y", "2b", 0, 0.064, 0.5], ["Y", "2b", 0, 0.5648, 0.5], ["Y", "4c", 0.0017, 0.2825, 0.253], ["Y", "4c", 0.0014, 0.7808, 0.251], ["Y", "4c", 0.2179, 0.0319, 0.4684], ["Y", "4c", 0.2495, 0.7822, 0.7164], ["Y", "4c", 0.2497, 0.281, 0.7818], ["O", "4c", 0.0979, 0.411, 0.7054], ["O", "4c", 0.0978, 0.6519, 0.99], ["O", "4c", 0.0983, 0.9116, 0.4887], ["O", "4c", 0.1, 0.1533, 0.2111], ["O", "4c", 0.1281, 0.1422, 0.7789], ["O", "4c", 0.1291, 0.9189, 0.9773], ["O", "4c", 0.1302, 0.423, 0.2818], ["O", "4c", 0.13, 0.6408, 0.4784], ["O", "4c", 0.1387, 0.3776, 0.0193], ["O", "4c", 0.1389, 0.6848, 0.7581], ["O", "4c", 0.1411, 0.1825, 0.5215], ["O", "4c", 0.1432, 0.8797, 0.2647]], "relaxed_in": "r²SCAN", "starting_structure": "a calculated one from the Materials Project", "slab": {"atoms": 120, "thickness_A": 22.6, "surface_cell": {"a": 9.22, "b": 9.22, "gamma": 109.4}}}, "values": {"mean_surface_energy_J_per_m2": 1.34, "ionisation_energy_eV": [4.96, 5.18], "electron_affinity_eV": [0.56, 0.78], "ionisation_energy_hse06_eV": [5.7, 5.93], "electron_affinity_hse06_eV": [0.2, 0.43], "filled_surface_states_above_valence_top_eV": 0.31, "empty_surface_states_below_conduction_bottom_eV": 0.67, "mean_tensile_surface_stress_averaged_over_directions_N_per_m": 0.2, "outer_atoms_move_out_from_slab_middle_A": [{"Y": -0.21, "O": -0.08}, {"O": -0.08}], "moment_within_spheres_of_topmost_atoms_μB": [{"Gd": 6.83}, {"Gd": 6.83}], "their_moment_within_spheres_in_the_crystal_μB": [{"Gd": 6.85}, {"Gd": 6.85}]}, "ground_state": {"method": "r²SCAN", "program": "dft", "energy_above_hull_meV_per_atom": 1, "magnetic_order": "ferrimagnetic", "kind_of_order_is_decided_in_this_method": false}, "notes_on_the_results": {"notes": ["The lowest of the face's empty states lies only 1.22 eV under the lower of the two vacuum levels. If it's on that side, it may reach well outside the face.", "Another cut of this face gives 1.31 J/m², as the mean of its two sides.", "The remaining notes are on the crystal's structure and ground state.", "The magnetic order is undecided, since the lowest states are too close to rank with confidence."]}, "run_times": {"this_property": ["The learned potential PET-OMat, first guess at the structure, which DFT may not use (40 atoms): 10 s on 4 vCPUs (AMD EPYC).", "The learned potential PET-OMat, screening and relaxations of candidate slabs, 4 runs: from 57 s (at most 96 atoms, 1 face) to 2.9 min (at most 200 atoms, 7 faces) on 16 vCPUs, summing to 8.6 min.", "r²SCAN single point, 23 runs (spin-polarised): from 37 s (40 atoms, 32 k-points) to 8.5 min (240 atoms, 4 k-points, cell with vacuum) on 16 vCPUs (AMD EPYC), summing to 67 min.", "r²SCAN relaxation in a fixed cell, 9 runs (4 k-points, spin-polarised, cell with vacuum): from 90 s (80 atoms, 5 steps) to 6.4 min (160 atoms, 5 steps) on 16 vCPUs (AMD EPYC), summing to 23 min.", "r²SCAN relaxation in a fixed cell (240 atoms, 4 k-points, spin-polarised, cell with vacuum, 5 steps): 7.5 min on 32 vCPUs (AMD EPYC).", "r²SCAN single point with band energies, 7 runs (spin-polarised): from 18 s (40 atoms, 2×2×2 k-mesh, bands at 1 k-point) to 31 min (240 atoms, 4 k-points, bands at 14 k-points, cell with vacuum) on 16 vCPUs, summing to 60 min.", "HSE06 single point with band energies (40 atoms, 2×2×2 k-mesh, bands at 2 k-points, spin-polarised): 2.3 min on 16 vCPUs (AMD EPYC).", "HSE06 single point, 5 runs (spin-polarised, cell with vacuum): from 4.6 min (80 atoms, 4 k-points) to 5.3 min (160 atoms, 1 k-point) on 16 vCPUs (AMD EPYC), summing to 25 min.", "Together these used 54 vCPU-hours.", "These runs were for 5 cuts of its faces together."]}}